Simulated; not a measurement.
{"formula": "Ti3AlC2", "space_group": "P6_3/mmc", "property": "relaxed structure and ground state", "method": {"name": "BLYP", "program": "dft", "in_general": "The crystal is relaxed with density functional theory in a plane-wave PAW code, using BLYP, a GGA functional, with spin. DFT starts from a learned potential's guess (PET-MAD or PET-OMat) where that lies near the starting structure, and from the starting structure too where the guess goes far. A few collinear magnetic orders are tried wherever a moment survives, and the relaxation keeps the starting symmetry unless such an order lowers it. All this is at 0 K, for perfectly ordered crystals, without zero-point energy, spin–orbit coupling, a Hubbard U or long-range dispersion forces."}, "structure": {"cell": {"a": 3.118, "c": 18.791}, "sites": [["Ti", "2a", 0, 0, 0], ["Ti", "4f", "1/3", "2/3", 0.1269], ["Al", "2b", 0, 0, 0.25], ["C", "4f", "1/3", "2/3", 0.5699]], "relaxed_in": "BLYP", "starting_structure": "a calculated one from the Materials Project", "before_relaxation": {"space_group": "P6_3/mmc", "cell": {"a": 3.072, "c": 18.624}, "sites": [["Ti", "2a", 0, 0, 0], ["Ti", "4f", "1/3", "2/3", 0.1274], ["Al", "2b", 0, 0, 0.25], ["C", "4f", "1/3", "2/3", 0.5695]]}}, "values": {"volume_Å3_per_atom": 13.18, "density_g_per_cm3": 4.09, "formation_energy_eV_per_atom": -0.768, "band_gap_eV": 0.0, "magnetic_order": "none"}, "notes_on_the_results": {"notes": ["Relaxed Ti₃AlC₂: space group P6_3/mmc, 12 atoms in the primitive cell, 13.18 Å³ per atom, 4.09 g/cm³", "Neighbours: Ti1 has 6 C at 2.23 Å and 12 Ti (6 at 2.99 and 6 at 3.12 Å) [TiC₆ octahedron]. Ti2 has 3 C at 2.10 Å, 3 Al at 2.93 Å and 9 Ti (3 at 2.99 and 6 at 3.12 Å). Al has 6 Ti at 2.93 Å and 6 Al at 3.12 Å [anticuboctahedron]. C has 6 Ti (3 at 2.10 and 3 at 2.23 Å) [CTi₆ octahedron, angles 87 to 96°].", "Formation energy: −0.768 eV per atom, from hcp Ti (space group P6_3/mmc), fcc Al (space group Fm-3m) and graphite (space group P6_3/mmc).", "Magnetism: no moments. No lower state came from starting with parallel spins.", "Band gap (BLYP): none, so it is a metal. The density of states at the Fermi level, averaged over about 0.1 eV, is 0.33 per eV per atom."]}, "run_times": {"this_calculation": ["BLYP single point, 5 runs (12 atoms): from 15 s (242 k-points, light settings) to 22 s (768 k-points) on 4 vCPUs (Intel Xeon), summing to 99 s.", "BLYP relaxation (12 atoms, 288 k-points, 7 steps): 35 s on 4 vCPUs (Intel Xeon).", "BLYP single point with band energies (12 atoms, 507 k-points, bands at 153 k-points): 28 s on 4 vCPUs (Intel Xeon).", "Together these used 11 vCPU-minutes."]}}